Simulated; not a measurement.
{"formula": "BiMg2VO6", "space_group": "Cmcm", "property": "surface energy and band edges", "of": {"face": "(2 2 1)", "termination": "half a plane of O, with half a plane of O at 0.89 Å and O at 1.06 Å beneath it as cut"}, "method": {"name": "r²SCAN on a slab, with HSE06 for the band edges that are marked so", "program": "dft", "known_error": "In our tests on ten faces, ionisation energies were on average 0.4 eV off in HSE06 and 0.8 in r²SCAN, and up to 1.1 and 1.7 too low (MgO), and seven faces' affinities 0.3 and 0.4 eV off on average, and up to 0.9 and 1.2; the surface energy is untested."}, "notes": ["The band edges are the crystal's own, and leave out the face's states in the gap.", "The cut isn't flat, but goes round some atoms.", "The cut breaks 8.6 Mg–O (1.97 to 2.06 Å) and 2.1 Bi–O (2.22 Å) bonds per nm², for the two new faces together.", "The slab is bare and stoichiometric. A learned potential (PET-OMat) chose its cut and starting positions, from which r²SCAN relaxed it, with its middle held. A reconstruction may have been missed.", "The remaining notes are on the crystal's structure and ground state.", "With spin–orbit coupling a gap in r²SCAN is usually too narrow, so it needn't be nearer the real one than the gap without."], "structure": {"cell": {"a": 7.909, "b": 12.312, "c": 5.448}, "sites": [["Bi", "4c", 0, 0.0921, 0.25], ["Mg", "8g", 0.1918, 0.4114, 0.25], ["V", "4c", 0, 0.6981, 0.25], ["O", "8e", 0.1693, 0, 0], ["O", "8f", 0, 0.3838, 0.0084], ["O", "8g", 0.1744, 0.7761, 0.25]], "relaxed_in": "r²SCAN", "starting_structure": "a calculated one from the Materials Project", "slab": {"atoms": 120, "thickness_A": 17.0, "surface_cell": {"a": 7.32, "b": 13.12, "gamma": 76.6}}}, "values": {"surface_energy_J_per_m2": 0.8, "ionisation_energy_eV": 7.28, "electron_affinity_eV": 3.55, "ionisation_energy_hse06_eV": 7.93, "electron_affinity_hse06_eV": 3.25, "gap_at_face_eV": 3.2, "filled_surface_states_above_valence_top_eV": 0.42, "empty_surface_states_below_conduction_bottom_eV": 0.1, "tensile_surface_stress_averaged_over_directions_N_per_m": 0.9, "outer_atoms_move_out_from_slab_middle_A": {"O": -0.6}}, "ground_state": {"method": "r²SCAN", "program": "dft", "energy_above_hull_meV_per_atom": 6, "magnetic_order": "none"}, "notes_on_the_results": {"notes": ["The values leave out spin–orbit coupling, which takes the crystal's gap from 3.73 to 3.42 eV, and can move both band edges.", "The remaining notes are on the crystal's structure and ground state.", "Without spin–orbit coupling, a wide gap in r²SCAN of an oxide of Bi is typically within about 10% of the measured edge of absorption."]}, "run_times": {"this_property": ["The learned potential PET-OMat, first guess at the structure, which DFT may not use (20 atoms): 7 s on 4 vCPUs (Intel Xeon).", "The learned potential PET-OMat, screening and relaxations of candidate slabs, 4 runs (at most 128 atoms): from 2.1 min (1 face) to 11 min (13 faces) on 16 vCPUs, summing to 23 min.", "r²SCAN relaxation in a fixed cell, 8 runs (cell with vacuum): from 18 s (40 atoms, 9 k-points, 6 steps) to 2.4 min (120 atoms, 6 k-points, 8 steps) on 16 vCPUs (AMD EPYC), summing to 5.9 min.", "r²SCAN single point, 7 runs (cell with vacuum): from 16 s (80 atoms, 2 k-points) to 68 s (120 atoms, 6 k-points) on 16 vCPUs (AMD EPYC), summing to 3.7 min.", "r²SCAN single point, 8 runs: from 16 s (20 atoms, 48 k-points) to 57 s (40 atoms, 12 k-points, cell with vacuum) on 4 vCPUs (AMD EPYC), summing to 4.5 min.", "r²SCAN single point with band energies, 4 runs (cell with vacuum): from 40 s (60 atoms, 12 k-points, bands at 22 k-points) to 1.9 min (120 atoms, 6 k-points, bands at 17 k-points) on 16 vCPUs (AMD EPYC), summing to 4.7 min.", "r²SCAN single point with band energies (20 atoms, 36 k-points, bands at 1 k-point): 12 s on 4 vCPUs (AMD EPYC).", "HSE06 single point with band energies (20 atoms, 36 k-points, bands at 3 k-points): 32 s on 16 vCPUs (AMD EPYC).", "HSE06 single point, 4 runs (cell with vacuum): from 4.9 min (40 atoms, 6 k-points) to 29 min (80 atoms, 2 k-points) on 16 vCPUs (AMD EPYC), summing to 47 min.", "Together these used 23 vCPU-hours.", "These runs were for 4 cuts of its faces together."]}}